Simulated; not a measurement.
{"formula": "NaSr3Y(PO4)3F", "space_group": "P-3", "property": "relaxed structure and formation energy", "method": {"name": "r²SCAN", "program": "dft", "known_error": "On oxides and halides in our tests, it missed measured formation enthalpies by 0.07 eV per atom and volumes by 1% on average. Its competing phases and elements may have used any of our builds. Put on one zero, their energies agreed within 0.13 meV per atom in nine of ten, but about one magnetic run in fifty ended in another state."}, "notes": ["A learned potential took the relaxation's first steps, and DFT finished it. No distortion of lower symmetry was looked for, except any that an order of spins or orbitals brings, so the crystal may be unstable against one.", "The hull is built from a list of measured and predicted phases of these elements, in the same method. Most of those were relaxed by a learned potential and then loosely by DFT, which in a few left the potential's cell as it was.", "In our tests the cohesive energies of 22 transition metals missed by 0.4 eV per atom on average, and a compound carries its elements' errors in proportion.", "A label such as O1 counts that element's sites, in the structure's order.", "Our list of phases has no other structure of this formula, so none was compared.", "The gap in r²SCAN is typically 20 to 30% too narrow, by our tests."], "values": {"formation_energy_eV_per_atom": -3.199, "energy_above_hull_meV_per_atom": 0, "cohesive_energy_eV_per_atom": 5.85, "band_gap_eV": 6.2, "gap_is_direct": false, "least_direct_gap_eV": 6.23, "density_g_per_cm3": 4.03, "volume_Å3_per_atom": 13.31, "magnetic_order": "none", "dimensions_of_bonding": 3, "is_polar": false, "nearest_neighbours_Å": {"P–O": 1.53, "Y–O": 2.37, "Sr–F": 2.4, "Na–O": 2.42}, "neighbours": {"Na": "6 O (3 at 2.42 and 3 at 2.50 Å) [distorted NaO₆ trigonal prism]", "Sr": "1 F at 2.40 Å and 7 O at 2.48 to 2.87 Å [1 more O at 3.25 Å]", "Y": "9 O (3 at 2.37, 3 at 2.45 and 3 at 2.50 Å)", "P": "4 O (1 at 1.53, 2 at 1.54 and 1 at 1.55 Å)", "O1": "1 P at 1.53 Å and 3 Sr (1 at 2.48, 1 at 2.61 and 1 at 2.85 Å)", "O2": "1 P at 1.55 Å, 2 Sr at 2.50 and 2.82 Å and 1 Y at 2.50 Å", "O3": "1 P at 1.54 Å, 1 Na at 2.42 Å, 1 Y at 2.45 Å and 1 Sr at 2.52 Å", "O4": "1 P at 1.54 Å, 1 Y at 2.37 Å, 1 Na at 2.50 Å and 1 Sr at 2.87 Å", "F": "3 Sr at 2.40 Å"}, "shortest_distances_of_other_pairs_Å": {"Na–Y": 3.56, "Na–Sr": 3.83}, "lowest_mixture_of_other_formulas": [{"formula": "Sr5(PO4)3F", "space_group": "P6_3/m", "share_of_atoms": 0.6, "formation_energy_eV_per_atom": -3.262, "structure_is_from": "the Materials Project"}, {"formula": "YPO4", "space_group": "I4_1/amd", "share_of_atoms": 0.229, "formation_energy_eV_per_atom": -3.301, "structure_is_from": "the Materials Project"}, {"formula": "Na3Y(PO4)2", "space_group": "P-1", "share_of_atoms": 0.133, "formation_energy_eV_per_atom": -2.781, "structure_is_by_analogy": true}, {"formula": "NaF", "space_group": "Fm-3m", "share_of_atoms": 0.038, "formation_energy_eV_per_atom": -2.951, "structure_is_from": "the Materials Project"}], "energy_above_that_mixture_meV_per_atom": -4}, "structure": {"cell": {"a": 9.524, "c": 7.118}, "sites": [["Na", "2d", "1/3", "2/3", 0.0241], ["Sr", "6g", 0.0218, 0.2595, 0.2397], ["Y", "2d", "1/3", "2/3", 0.5241], ["P", "6g", 0.031, 0.407, 0.7386], ["O", "6g", 0.0438, 0.3035, 0.8953], ["O", "6g", 0.1075, 0.3803, 0.5595], ["O", "6g", 0.1332, 0.5907, 0.7766], ["O", "6g", 0.1489, 0.6446, 0.2873], ["F", "2c", 0, 0, 0.2888]], "relaxed_in": "r²SCAN", "before_relaxation": {"source": "a calculated one from the Materials Cloud three-dimensional crystals database, as copied in the data set Massive Atomic Diversity", "space_group": "P-3", "cell": {"a": 9.498, "c": 7.102}, "sites": [["Na", "2d", "1/3", "2/3", 0.0244], ["Sr", "6g", 0.0207, 0.2584, 0.2397], ["Y", "2d", "1/3", "2/3", 0.5244], ["P", "6g", 0.0309, 0.4065, 0.7376], ["O", "6g", 0.0445, 0.3025, 0.8964], ["O", "6g", 0.1092, 0.3799, 0.5575], ["O", "6g", 0.1335, 0.5924, 0.775], ["O", "6g", 0.151, 0.6468, 0.2882], ["F", "2c", 0, 0, 0.2879]]}}, "notes_on_the_results": {"notes": ["Through its 6 O, Na shares faces with 2 Y, and corners with 6 Sr and 6 P. Through its 7 O and 1 F, Sr shares edges with 4 Sr, 2 Y and 2 P, and corners with 2 Na, 2 Sr and 3 P. Through its 9 O, Y shares faces with 2 Na, edges with 6 Sr and 3 P, and corners with 3 P. Through its 4 O, P shares edges with 2 Sr and 1 Y, and corners with 2 Na, 3 Sr and 1 Y.", "The formation energy is relative to bcc Na, fcc Sr (ferromagnetic in r²SCAN, unlike the real metal; the moments lower that metal by about 8 meV per Sr atom), hcp Y (ferromagnetic in r²SCAN, unlike the real metal; the moments lower that metal by about 40 meV per Y atom), black P (measured enthalpies usually start from red P or else from white P, which lies higher), O₂ molecules and F₂ molecules.", "No moments survive from a start with parallel spins.", "The band gap is indirect, from a point near k = (0.64, −0.33, 0.19) to Γ. The least direct gap lies at Γ. Here k is in the reciprocal axes of the conventional cell."]}, "run_times": {"relaxation_and_ground_state": ["The learned potential PET-MAD, first guess at the structure, which DFT may not use (42 atoms): 23 s on 4 vCPUs (AMD EPYC).", "r²SCAN single point, 2 runs (42 atoms): 13 s (24 k-points, spin-polarised) and 15 s (96 k-points) on 16 vCPUs (AMD EPYC).", "r²SCAN relaxation (42 atoms, 24 k-points, 5 steps): 15 s on 16 vCPUs (AMD EPYC).", "r²SCAN single point with band energies, 3 runs (42 atoms, 24 k-points): from 16 s (bands at 19 k-points) to 19 s (bands at 21 k-points) on 16 vCPUs (AMD EPYC), summing to 53 s.", "Together these used 27 vCPU-minutes."]}}